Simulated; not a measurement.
{"formula": "Ba2MgP2", "space_group": "Cmc2_1", "property": "lattice thermal conductivity", "of": {"temperature_K": 600}, "method": {"name": "the phonons' Boltzmann equation with three-phonon, four-phonon and isotope scattering, and wave-like tunnelling between branches, on forces from r²SCAN+rVV10", "program": "The DFT code, phono3py 4.13 and FourPhonon 1.3, with our own scripts for the force constants", "known_error": "In our test of r²SCAN near 300 K on 44 crystals that are bonded in three dimensions, it lay typically 13% above single crystals' measured values and 50% above polycrystals', and one in ten was off by a factor of 2."}, "notes": ["The crystal is taken as perfectly ordered, and any mixing of its elements on one kind of site, as in a solid solution, would usually lower the conductivity, and greatly if their masses differ widely.", "The conductivity is a mean over directions, for the perfect lattice as it is at 0 K, whether or not that survives to this temperature.", "The force constants were fitted to the forces in 142 randomly displaced supercells, with Born charges found by perturbation theory with r²SCAN.", "The strongest bonds set the cubic forces' share, which says little of a loosely held atom.", "The carriers' medians are weighted by the heat that each mode carries, and that of the free path needn't be the product of the other two. These medians follow whichever modes still carry the heat, so more scattering can raise them.", "The carriers' speed along a direction is only its part that way, and the figures that name no direction are of the mean.", "Branches are counted from the lowest at each wavevector.", "The phonons' mesh has 810 wavevectors, and a listed mode's share of the heat is that of all its equivalent wavevectors together. The modes nearest Γ also stand for the longer waves that the mesh misses, so their shares, and those of the lowest frequencies, depend on the mesh.", "Tunnelling between branches is in the conductivity, and is left out of the shares of the heat and of the medians.", "An element's sites are numbered in the order in which the structure lists them.", "Wavevectors q are in the reciprocal axes of the conventional cell. After ≡ comes the shortest equivalent one.", "The remaining notes are on the crystal's structure and ground state.", "The gap in r²SCAN+rVV10 is typically 20 to 30% too narrow, by our tests."], "values": {"conductivity_W_per_m_K": 1.4, "conductivity_by_axis_W_per_m_K": {"a": 2.0, "b": 0.9, "c": 1.2}, "isotopically_pure_conductivity_W_per_m_K": 1.4, "conductivity_in_100_nm_grains_W_per_m_K": 1.1, "conductivity_by_axis_within_one_100_nm_grain_W_per_m_K": {"a": 1.6, "b": 0.72, "c": 1.0}, "frequency_below_which_heat_is_carried_in_100_nm_grains_cm-1": {"50%": 49, "90%": 179}, "percent_of_heat_by_the_lowest_three_branches_in_100_nm_grains": 67, "lattice_thermal_diffusivity_mm2_per_s": 1.0, "isochoric_heat_capacity_MJ_per_m3_K": 1.35, "heat_carriers": {"median_free_path_nm": 17, "median_speed_km_per_s": 2.0, "median_lifetime_ps": 8.2, "percent_of_heat_capacity_that_carries_half_the_heat": 1.1}, "heat_carriers_along_the_best_direction": {"median_speed_km_per_s": 1.7, "median_lifetime_ps": 7.5, "percent_of_heat_capacity_that_carries_half_the_heat": 1.1}, "heat_carriers_along_the_worst_direction": {"median_speed_km_per_s": 1.8, "median_lifetime_ps": 9.8, "percent_of_heat_capacity_that_carries_half_the_heat": 0.26}, "frequency_below_which_heat_is_carried_cm-1": {"50%": 43, "90%": 166}, "percent_of_heat_by_frequency_cm-1": {"0 to 25": 20, "25 to 50": 41, "50 to 75": 20, "75 to 100": 7, "100 to 125": 1, "125 to 150": 0, "150 to 175": 2, "175 to 200": 3, "200 to 225": 2, "over 225": 4}, "percent_of_heat_by_branch": {"1": 22, "2": 23, "3": 29, "4": 3, "5": 2, "6": 2, "7 to 30": 19}, "modes_that_carry_the_most_heat": [{"branch": 3, "at": "q = (1/15, 0, 0)", "equivalent_wavevectors": 2, "frequency_cm-1": 23, "speed_km_per_s": 4.4, "lifetime_ps": 33, "percent_of_heat": 3.0}, {"branch": 3, "at": "q = (1/15, 0, 1/9)", "equivalent_wavevectors": 4, "frequency_cm-1": 31, "speed_km_per_s": 4.3, "lifetime_ps": 17, "percent_of_heat": 2.6}, {"branch": 3, "at": "q = (1/15, 1/3, 1/9)", "equivalent_wavevectors": 8, "frequency_cm-1": 40, "speed_km_per_s": 3.9, "lifetime_ps": 9.8, "percent_of_heat": 2.5}, {"branch": 3, "at": "q = (0, 1/3, 1/9)", "equivalent_wavevectors": 4, "frequency_cm-1": 33, "speed_km_per_s": 4.0, "lifetime_ps": 15, "percent_of_heat": 2.3}, {"branch": 3, "at": "q = (0, 0, 1/9)", "equivalent_wavevectors": 2, "frequency_cm-1": 19, "speed_km_per_s": 3.9, "lifetime_ps": 32, "percent_of_heat": 2.0}, {"branch": 2, "at": "q = (1/15, 1/3, 1/9)", "equivalent_wavevectors": 8, "frequency_cm-1": 24, "speed_km_per_s": 2.4, "lifetime_ps": 16, "percent_of_heat": 1.6}, {"branch": 1, "at": "q = (1/15, 0, 1/9)", "equivalent_wavevectors": 4, "frequency_cm-1": 16, "speed_km_per_s": 2.3, "lifetime_ps": 38, "percent_of_heat": 1.6}, {"branch": 3, "at": "q = (1/15, 1/3, 0)", "equivalent_wavevectors": 4, "frequency_cm-1": 35, "speed_km_per_s": 4.0, "lifetime_ps": 9.6, "percent_of_heat": 1.5}], "heat_capacity_weighted_anharmonic_linewidth_percent_of_frequency": 3.9, "cubic_forces_at_classical_thermal_displacements_percent_of_harmonic": 24, "four_phonon_percent_of_heat_carrying_phonons_scattering": 11, "tunnelling_percent_of_conductivity": 11}, "structure": {"cell": {"a": 4.468, "b": 16.898, "c": 8.002}, "sites": [["Ba", "4a", 0, 0.0445, 0], ["Ba", "4a", 0, 0.2033, 0.3273], ["Mg", "4a", 0, 0.4074, 0.1397], ["P", "4a", 0, 0.1674, 0.7097], ["P", "4a", 0, 0.4458, 0.8061]], "relaxed_in": "r²SCAN+rVV10", "starting_structure": "a calculated one, made by putting other elements into a structure from the Materials Project or the Crystallography Open Database and relaxing it with the learned potential PET-OMat"}, "ground_state": {"method": "r²SCAN+rVV10", "program": "dft", "energy_above_hull_meV_per_atom": 0, "magnetic_order": "none"}, "notes_on_the_results": {"notes": ["The conductivity would be 13% higher without four-phonon scattering, and 1% lower in the relaxation-time approximation.", "Our own correction for the longest sound waves, which phono3py's mesh samples poorly, gives 10% of the conductivity.", "The grains' walls are taken to scatter every phonon. The conductivity in grains includes 0.16 W/(m K) of tunnelling, which was calculated again with the walls' scattering added to the modes' widths. The values by axis within one grain include tunnelling.", "Tunnelling isn't calculated again for the mean values without four-phonon scattering and with one isotope of each element, but is held at 0.16 W/(m K).", "By the fitted force constants, the lowest optical mode at Γ is 62 cm⁻¹, moving the atoms mostly along a, with 98% of its kinetic energy on Ba (95% on Ba2); and the lowest mode of the waves that double the cell, at the zone-boundary point q = (1, 0, 0) ≡ (0, 1, 0), is 40 cm⁻¹, moving the atoms mostly along c, with 77% of its kinetic energy on Ba (59% on Ba1 and 19% on Ba2) and 16% on P (11% on P2). Under 40 cm⁻¹ the fit can be off by tens of cm⁻¹, and can hide a weak instability. A mode can be low because its atoms are heavy, so these shares needn't show which atom is held most loosely.", "A separate calculation of its harmonic spectrum, by frozen waves, found no imaginary mode at its own wavevectors."]}, "run_times": {"this_property": ["Drawing of randomly displaced supercells: 2 s on 4 vCPUs (AMD EPYC).", "r²SCAN+rVV10 single point, 146 runs: from 7 s (30 atoms, 2×2×2 k-mesh) to 24 s (50 atoms, 2×2×2 k-mesh) on 16 vCPUs, summing to 28 min.", "r²SCAN DFPT permittivity and Born charges with their ground state (10 atoms, 80 k-points, further k-points of its own for the field's response): 37 s on 16 vCPUs (AMD EPYC).", "phono3py and FourPhonon, phonon Boltzmann transport with three-phonon scattering and randomly sampled four-phonon processes, after a fit of force constants to given forces (10 atoms, 810 three-phonon q-points): 3.0 min on 16 vCPUs (Intel Xeon).", "Together these used 8.5 vCPU-hours."]}}